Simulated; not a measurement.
{"formula": "Sr2LaRh4Sn3", "space_group": "P-4m2", "property": "Bader charges", "method": {"name": "r²SCAN, with Bader's analysis of the density", "program": "our DFT code", "known_error": "In our tests on over 100 crystals, our DFT code's and VASP's mean charges of an element differed by 0.01 e in the median, and by about 0.3 e at most, in perchlorates, where our DFT code's match a calculation with all the electrons."}, "notes": ["Sites are numbered by element in the order of the structure's list, and are given only where an element's atoms differ by 0.05 e or more.", "A Bader charge is not an oxidation state: in a salt it's usually smaller, and in an alloy it also counts how the atoms share the space.", "Our own script averages the atoms' charges, and gives any maximum of the density on a bond between two like atoms of a non-metal or metalloid to those atoms.", "Electrons between the atoms, as in an electride, count as an atom's unless the density has a maximum there.", "The values leave out spin–orbit coupling."], "values": {"mean_charges_e": {"Sr": 1.41, "La": 1.23, "Rh": -1.02, "Sn": 0.01}, "charges_of_unlike_sites_e": {"Rh1": -0.81, "Rh2": -0.83, "Rh3": -1.22, "Sn1": -0.21, "Sn2": 0.12}, "mean_basin_volumes_Å3": {"Sr": 19.6, "La": 22.0, "Rh": 25.2, "Sn": 24.4}}, "structure": {"cell": {"a": 4.577, "c": 11.239}, "sites": [["Sr", "2g", 0, 0.5, 0.2733], ["La", "1a", 0, 0, 0], ["Rh", "1c", 0.5, 0.5, 0.5], ["Rh", "1d", 0, 0, 0.5], ["Rh", "2g", 0, 0.5, 0.8583], ["Sn", "1b", 0.5, 0.5, 0], ["Sn", "2g", 0, 0.5, 0.6199]], "relaxed_in": "r²SCAN", "starting_structure": "a calculated one from the Alexandria database"}, "ground_state": {"method": "r²SCAN", "program": "our DFT code", "energy_above_hull_meV_per_atom": 36, "magnetic_order": "none"}, "run_times": {"this_property": ["Our DFT code, r²SCAN single point with Bader charges (10 atoms, 384 k-points): 47 s on 4 vCPUs (AMD EPYC)."]}}